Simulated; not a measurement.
{"formula": "Rb3BaMg2H9", "space_group": "P-3m1", "property": "refractive index and optical absorption", "method": {"name": "r²SCAN by independent particles, moved to HSE06's gap, without excitons, local fields, phonons or spin–orbit coupling", "program": "dft", "known_error": "In our tests on 54 crystals with direct gaps over 1.2 eV, it missed the refractive index measured below the gap by 3% on average, while Abbe numbers were about a quarter too high, and absorption near the edge was often only half the measured."}, "notes": ["The onsets share the error of HSE06's gap. In our tests on 150 semiconductors to which it gave 1 to 4 eV, HSE06 missed the measured gap by 0.3 eV on average, and was up to about 1 eV too narrow in ionic ones.", "The remaining notes are on the crystal's structure and ground state.", "The gap in r²SCAN is typically 20 to 30% too narrow, by our tests."], "values": {"refractive_index_at_long_wavelengths": 1.77, "electronic_permittivity": 3.14, "refractive_index_at_589_nm": 1.83, "refractive_index_at_589_nm_by_polarisation": {"across c": 1.82, "along c": 1.84}, "birefringence_at_long_wavelengths": 0.018, "birefringence_at_589_nm": 0.017, "abbe_number": 19, "onset_of_direct_absorption_at_1_per_μm_eV": 3.59, "onset_above_band_gap_eV": 0.2, "onset_of_direct_absorption_at_10_per_μm_eV": 4.49, "direct_absorption_at_589_nm_per_μm": 0, "efficiency_of_an_ideal_solar_cell_0.5_μm_thick_by_direct_absorption_percent": 1.1}, "structure": {"cell": {"a": 6.107, "c": 8.023}, "sites": [["Rb", "1a", 0, 0, 0], ["Rb", "2d", "1/3", "2/3", 0.2841], ["Ba", "1b", 0, 0, 0.5], ["Mg", "2d", "1/3", "2/3", 0.8452], ["H", "3e", 0.5, 0, 0], ["H", "6i", 0.1812, 0.8188, 0.7096]], "relaxed_in": "r²SCAN", "starting_structure": "a calculated one from the Alexandria database"}, "ground_state": {"method": "r²SCAN", "program": "dft", "energy_above_hull_meV_per_atom": 73, "magnetic_order": "none"}, "notes_on_the_results": {"notes": ["Every transition is moved up by 0.55 eV, which makes the least direct gap 3.39 eV, as in HSE06. That is also its band gap.", "The transition across r²SCAN's least direct gap, at M, is weak: its Kane energy 2|p|²/m is 0.18 eV, as a mean over polarisations (0.28 across c and 0.00 along c). The first transition at that point whose mean Kane energy is 1 eV or more lies 1.23 eV higher.", "Some polarisation reaches 1 per μm at 3.50 eV, and at 4.13 eV all of them do, a spread of 0.63 eV. By axis, it is first reached at 3.50 eV across c and 4.13 eV along c.", "Up to 10 eV, the mean ε₂, smoothed by 0.1 eV, has a peak of 6.3 at 6.7 eV."]}, "run_times": {"this_property": ["HSE06 single point with band energies (15 atoms, 36 k-points, bands at 4 k-points): 17 s on 16 vCPUs (Intel Xeon).", "r²SCAN single point with independent-particle optics (15 atoms, 100 k-points, 91 bands, k·p interpolation between the k-points): 40 s on 4 vCPUs (Intel Xeon).", "r²SCAN single point with independent-particle optics (15 atoms, 100 k-points, 1 k-point for the optics, 31 empty bands): 18 s on 4 vCPUs (Intel Xeon).", "Together these used 8.4 vCPU-minutes."]}}